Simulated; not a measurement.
{"material": "amorphous SiO₂/largely crystalline HfO₂ with an oxide layer of 50% Sr and 50% V", "family": "dipole layers between amorphous silica and largely crystalline hafnia", "design": {"dopant": "V", "codopant": "Sr", "share": 50}, "added_cations_1e14_per_cm2": {"Sr": 3.63, "V": 3.63}, "method": "Learned potentials made this structure. NEP89 quenched the two films, and PET-MAD relaxed them, and then, with every mass set to 25 u, melted the middle of the stack at 5000 K, held it at 3200 K for 4.5 ps, cooled it to 1400 K in 9 ps and then to 100 K, and relaxed it. r²SCAN at 500 eV (PAW, Γ point, dipole correction) then relaxed it for up to 12 steps, towards 0.12 eV/Å. Atoms tagged 0 stayed where the potentials put them, and those tagged 2 moved as one body. The undoped stacks' and crystalline oxides' values were calculated beforehand in the DFT code, with the same PAW files. A threshold shift is the vacuum step of a blank, which is the same stack with a layer of HfO₂, less this stack's.", "check_against_measurements": "This method missed its check: for six elements, differences between mean shifts were 0.32 V off, where 0.25 was allowed and predicting no change gives 0.44. That supports a large change's direction, and not its size. The other quantities are unchecked. Measured with Sr alone, in other stacks: the most negative of five caps of unknown dose (Kirsch et al., Applied Physics Letters, 2008), whose shifts were 0.25 to 0.6 V in size (Sivasubramani et al., VLSI Symposium 2007). No measured shift was compared for V.", "limits": "There is no silicon channel, gate metal or fixed charge, and the layer was put at the interface by hand. The potentials have no explicit long-range electrostatics. PET-MAD's energies favour large dipoles more than r²SCAN's do, so it probably exaggerates differences between layers. The slab's free faces can set its gap. The melt's height is fixed by an assumed volume for each oxide, which the added thickness mostly repeats.", "note": "This is one small glass. Its step scatters from glass to glass by 0.6 to 1.2 V, depending on the layer, so only the mean of many is a prediction. A state's shares are as the DFT code divides it among the atoms, and another division would give other shares.", "zero_of_the_shifts": "The blank only adds HfO₂ to HfO₂, which should shift nothing, yet its vacuum step lies 0.26 ± 0.05 V from that of the stack with no layer, for an unknown cause. So the zero of these shifts is unsure by about that much, and those from the blank were mostly more negative than the measured ones.", "threshold_shift_of_all_cells_V": {"mean": -0.648, "standard_error": 0.08, "cells": 126, "mean_from_the_stack_with_no_layer": -0.387}, "r2SCAN": {"vacuum_step_hafnia_less_silica_eV": -0.384, "slab_gap_eV": 1.794, "highest_filled_state_shares": {"O": 0.96, "Si": 0.0, "Hf": 0.04, "V": 0.0, "Sr": 0.0}, "lowest_empty_state_shares": {"O": 0.28, "Si": 0.02, "Hf": 0.0, "V": 0.69, "Sr": 0.01}, "threshold_shift_V": -1.296, "largest_force_left_eV_per_angstrom": 0.079, "dopants": {"Sr": {"effective_coordination_number": 6.01, "oxygen_bond_angstrom": 2.565, "share_of_its_oxygens_on_Si": 0.5, "share_of_its_oxygens_on_Hf": 0.36}, "V": {"effective_coordination_number": 3.67, "oxygen_bond_angstrom": 1.705, "share_of_its_oxygens_on_Si": 0.31, "share_of_its_oxygens_on_Hf": 0.31}}, "Si_O_Si_bridges": 43, "oxygens_on_one_Si": 10, "O_O_bonds": 0}, "structure_from_the_learned_potentials": {"cell_angstrom": [10.5, 10.5, 30.0], "elements": "O O Si O O Si O Si Si O O O Si O O O O O O O O O O Si O O O O O Si Si O Si Si O O O O Si O O O O Si Si O Si Si Si O O Si Si O Si O O O Si O O O Si O Si O O Si O O O Si O O Hf O O O Hf O Hf O O O O O O Hf O O Hf O O O O O Hf O Hf O Hf O Hf O Hf Hf O Hf Hf Hf O Hf O O Hf O O Hf O Hf O Hf O O O O O O O O Hf Hf O Hf O O O O Hf O Hf O O O V V O O Sr O Sr O O O Sr O O O Sr O O V O O O V", "tags": "1011100100000111101111000110011001011110001000101000001011010010000110101212212112111221121111211222112222122221212121221122122111121112222112121111111111111111111111", "positions_angstrom": [[5.196, 5.543, 13.056], [4.267, 9.809, 8.974], [1.789, 9.993, 11.67], [1.034, 4.968, 14.942], [7.581, 9.038, 11.558], [1.011, 0.326, 6.927], [6.202, 9.382, 7.054], [6.956, 10.453, 12.103], [4.406, 6.244, 7.396], [1.91, 1.123, 5.825], [3.037, 5.492, 7.786], [6.726, 3.792, 5.366], [10.164, 8.204, 6.814], [1.088, 6.438, 10.209], [10.091, 2.584, 18.818], [2.809, 9.845, 13.002], [8.588, 3.296, 11.7], [7.624, 4.59, 7.784], [2.235, 8.87, 10.501], [1.162, 7.123, 13.464], [0.303, 9.985, 12.137], [2.448, 0.701, 10.677], [8.337, 10.475, 8.044], [10.288, 6.881, 9.356], [7.386, 8.302, 9.093], [2.057, 4.106, 9.594], [5.377, 10.357, 12.346], [5.408, 3.419, 7.648], [9.9, 5.67, 8.35], [4.353, 9.332, 13.037], [4.917, 6.482, 11.765], [10.489, 1.35, 7.632], [3.357, 1.663, 6.352], [2.186, 5.319, 10.691], [8.288, 2.269, 6.712], [1.795, 4.828, 12.203], [3.728, 5.883, 10.823], [9.871, 5.077, 13.067], [7.558, 7.733, 10.552], [9.252, 4.658, 5.862], [2.946, 2.609, 7.633], [0.332, 9.541, 6.201], [7.773, 0.146, 13.513], [2.288, 4.052, 7.962], [7.985, 3.82, 6.394], [8.599, 2.178, 9.348], [7.681, 2.613, 10.574], [4.647, 9.438, 7.433], [2.746, 10.073, 9.511], [0.233, 6.815, 6.179], [1.908, 10.267, 8.151], [6.268, 4.406, 8.637], [8.918, 1.454, 7.951], [4.84, 5.424, 6.03], [0.932, 5.554, 13.384], [10.433, 8.205, 8.428], [3.789, 3.183, 16.556], [6.55, 3.687, 10.061], [7.622, 9.087, 7.708], [9.086, 7.105, 10.529], [4.16, 0.255, 6.58], [5.475, 5.844, 8.604], [8.91, 3.785, 13.194], [4.175, 7.852, 7.186], [10.364, 5.351, 6.818], [8.543, 8.26, 6.655], [1.026, 4.237, 6.96], [5.102, 9.847, 16.069], [4.45, 7.922, 12.309], [4.233, 2.712, 5.436], [7.082, 1.234, 11.158], [5.255, 3.833, 6.051], [4.751, 4.306, 20.906], [6.714, 0.803, 24.574], [8.685, 2.385, 20.368], [6.717, 4.302, 24.584], [1.463, 0.801, 24.574], [9.672, 5.032, 16.962], [2.758, 9.543, 24.205], [1.157, 7.193, 17.285], [8.425, 5.956, 20.605], [9.484, 2.551, 22.814], [4.922, 0.876, 21.12], [3.024, 8.123, 19.662], [7.565, 4.17, 13.978], [9.155, 7.803, 24.626], [6.762, 6.049, 22.622], [6.192, 4.042, 19.184], [7.492, 4.017, 20.709], [6.759, 9.553, 22.616], [3.912, 6.234, 20.337], [4.644, 2.577, 18.967], [5.107, 7.762, 20.962], [8.011, 7.848, 20.74], [6.763, 2.559, 22.62], [2.954, 0.576, 19.643], [0.63, 4.433, 19.338], [1.511, 6.047, 22.622], [2.761, 2.547, 24.208], [6.715, 7.804, 24.575], [9.084, 9.438, 20.322], [9.998, 4.219, 20.984], [8.01, 9.549, 24.2], [4.231, 9.545, 22.814], [0.097, 0.801, 23.1], [8.011, 2.549, 24.204], [1.924, 2.92, 19.94], [8.011, 6.05, 24.207], [2.759, 6.045, 24.209], [0.096, 7.8, 23.101], [3.904, 7.797, 24.632], [7.149, 0.334, 18.021], [3.909, 4.295, 24.634], [0.086, 8.024, 21.006], [5.345, 7.797, 23.104], [9.976, 6.185, 19.275], [4.233, 6.047, 22.821], [3.789, 1.299, 17.586], [1.462, 7.797, 24.577], [0.1, 4.3, 23.104], [3.435, 5.879, 15.97], [4.373, 9.59, 20.316], [9.155, 0.797, 24.625], [9.482, 9.551, 22.809], [6.447, 9.181, 16.617], [3.903, 0.792, 24.627], [1.513, 2.557, 22.621], [1.767, 1.345, 17.374], [2.009, 5.806, 19.979], [7.351, 2.504, 18.6], [1.075, 7.674, 19.324], [5.35, 4.299, 23.108], [9.819, 7.199, 15.497], [3.696, 2.436, 20.708], [1.691, 4.529, 17.528], [4.236, 2.55, 22.821], [1.509, 9.548, 22.618], [9.159, 4.298, 24.628], [5.345, 0.797, 23.102], [10.24, 0.885, 20.914], [1.013, 1.036, 19.245], [1.466, 4.3, 24.582], [5.384, 10.245, 18.801], [9.483, 6.05, 22.818], [3.402, 4.761, 17.112], [6.551, 5.624, 14.253], [4.434, 5.37, 18.546], [8.328, 1.092, 16.207], [9.529, 8.234, 13.123], [9.53, 2.488, 14.059], [7.73, 7.215, 17.083], [5.451, 0.944, 16.381], [0.422, 9.612, 19.018], [4.731, 9.225, 14.598], [1.893, 8.757, 15.325], [3.612, 9.833, 16.767], [6.19, 5.615, 15.855], [8.388, 9.341, 18.399], [0.295, 2.864, 16.253], [6.377, 6.732, 11.007], [7.433, 6.982, 13.973], [8.919, 0.861, 14.663], [7.154, 5.785, 18.992], [10.195, 10.353, 14.884], [7.818, 0.581, 20.12], [0.263, 6.052, 16.239]]}, "structure_after_r2SCAN": {"cell_angstrom": [10.5, 10.5, 30.0], "elements": "O O Si O O Si O Si Si O O O Si O O O O O O O O O O Si O O O O O Si Si O Si Si O O O O Si O O O O Si Si O Si Si Si O O Si Si O Si O O O Si O O O Si O Si O O Si O O O Si O O Hf O O O Hf O Hf O O O O O O Hf O O Hf O O O O O Hf O Hf O Hf O Hf O Hf Hf O Hf Hf Hf O Hf O O Hf O O Hf O Hf O Hf O O O O O O O O Hf Hf O Hf O O O O Hf O Hf O O O V V O O Sr O Sr O O O Sr O O O Sr O O V O O O V", "tags": "1011100100000111101111000110011001011110001000101000001011010010000110101212212112111221121111211222112222122221212121221122122111121112222112121111111111111111111111", "positions_angstrom": [[5.199, 5.535, 13.042], [4.267, 9.809, 8.974], [1.788, 9.999, 11.66], [1.05, 5.014, 14.885], [7.583, 9.046, 11.548], [1.011, 0.326, 6.927], [6.202, 9.382, 7.054], [6.943, 10.458, 12.084], [4.406, 6.244, 7.396], [1.91, 1.123, 5.825], [3.037, 5.492, 7.786], [6.726, 3.792, 5.366], [10.164, 8.204, 6.814], [1.102, 6.44, 10.183], [10.125, 2.634, 18.717], [2.811, 9.848, 12.982], [8.579, 3.299, 11.682], [7.624, 4.59, 7.784], [2.228, 8.871, 10.49], [1.146, 7.167, 13.397], [0.3, 10.002, 12.114], [2.448, 0.703, 10.666], [8.337, 10.475, 8.044], [10.288, 6.881, 9.356], [7.386, 8.302, 9.093], [2.063, 4.099, 9.59], [5.361, 10.339, 12.293], [5.408, 3.419, 7.648], [9.9, 5.67, 8.35], [4.351, 9.32, 13.014], [4.921, 6.475, 11.754], [10.489, 1.35, 7.632], [3.357, 1.663, 6.352], [2.2, 5.324, 10.674], [8.288, 2.269, 6.712], [1.815, 4.844, 12.186], [3.746, 5.876, 10.792], [9.881, 5.097, 13.006], [7.561, 7.736, 10.552], [9.252, 4.658, 5.862], [2.946, 2.609, 7.633], [0.332, 9.541, 6.201], [7.755, 0.181, 13.491], [2.288, 4.052, 7.962], [7.985, 3.82, 6.394], [8.599, 2.178, 9.348], [7.673, 2.611, 10.566], [4.647, 9.438, 7.433], [2.747, 10.074, 9.509], [0.233, 6.815, 6.179], [1.908, 10.267, 8.151], [6.268, 4.406, 8.637], [8.918, 1.454, 7.951], [4.84, 5.424, 6.03], [0.934, 5.595, 13.336], [10.433, 8.205, 8.428], [3.819, 3.211, 16.467], [6.541, 3.684, 10.056], [7.622, 9.087, 7.708], [9.088, 7.105, 10.524], [4.16, 0.255, 6.58], [5.475, 5.844, 8.604], [8.92, 3.81, 13.162], [4.175, 7.852, 7.186], [10.364, 5.351, 6.818], [8.543, 8.26, 6.655], [1.026, 4.237, 6.96], [5.131, 9.873, 16.027], [4.428, 7.908, 12.289], [4.233, 2.712, 5.436], [7.067, 1.23, 11.128], [5.255, 3.833, 6.051], [4.782, 4.368, 20.83], [6.748, 0.867, 24.491], [8.726, 2.45, 20.283], [6.751, 4.366, 24.501], [1.497, 0.865, 24.492], [9.734, 5.055, 16.936], [2.792, 9.607, 24.123], [1.214, 7.243, 17.214], [8.46, 6.022, 20.552], [9.518, 2.614, 22.732], [4.935, 0.939, 21.041], [3.042, 8.18, 19.62], [7.583, 4.193, 13.96], [9.19, 7.866, 24.544], [6.796, 6.113, 22.539], [6.226, 4.098, 19.12], [7.528, 4.069, 20.631], [6.793, 9.616, 22.534], [3.941, 6.293, 20.264], [4.664, 2.641, 18.898], [5.142, 7.821, 20.875], [8.048, 7.911, 20.668], [6.797, 2.623, 22.537], [2.972, 0.639, 19.581], [0.663, 4.49, 19.256], [1.545, 6.111, 22.539], [2.795, 2.61, 24.125], [6.749, 7.868, 24.493], [9.12, 9.502, 20.257], [10.033, 4.273, 20.893], [8.044, 9.613, 24.118], [4.265, 9.609, 22.732], [0.131, 0.864, 23.018], [8.045, 2.612, 24.122], [1.944, 2.975, 19.852], [8.045, 6.113, 24.124], [2.794, 6.108, 24.127], [0.13, 7.863, 23.018], [3.938, 7.86, 24.55], [7.164, 0.391, 17.985], [3.943, 4.359, 24.551], [0.119, 8.081, 20.936], [5.379, 7.861, 23.022], [10.004, 6.256, 19.204], [4.267, 6.111, 22.739], [3.826, 1.35, 17.525], [1.497, 7.86, 24.494], [0.134, 4.364, 23.022], [3.474, 5.892, 15.86], [4.391, 9.646, 20.268], [9.189, 0.861, 24.543], [9.516, 9.615, 22.726], [6.474, 9.213, 16.574], [3.937, 0.855, 24.545], [1.547, 2.62, 22.538], [1.806, 1.372, 17.288], [2.043, 5.856, 19.895], [7.378, 2.549, 18.53], [1.104, 7.727, 19.266], [5.384, 4.363, 23.026], [9.839, 7.225, 15.464], [3.712, 2.497, 20.64], [1.742, 4.585, 17.442], [4.27, 2.613, 22.738], [1.543, 9.612, 22.536], [9.193, 4.362, 24.545], [5.379, 0.861, 23.02], [10.272, 0.951, 20.829], [1.042, 1.085, 19.163], [1.5, 4.363, 24.5], [5.387, 10.314, 18.737], [9.517, 6.114, 22.735], [3.454, 4.797, 17.023], [6.559, 5.635, 14.235], [4.454, 5.426, 18.465], [8.342, 1.145, 16.148], [9.52, 8.268, 13.135], [9.563, 2.524, 14.016], [7.772, 7.267, 17.072], [5.479, 0.973, 16.317], [0.444, 9.66, 18.938], [4.762, 9.228, 14.562], [1.878, 8.844, 15.33], [3.64, 9.865, 16.712], [6.221, 5.653, 15.839], [8.414, 9.405, 18.336], [0.366, 2.904, 16.183], [6.379, 6.735, 10.998], [7.433, 6.987, 13.912], [8.924, 0.908, 14.614], [7.166, 5.855, 18.95], [10.194, 10.393, 14.825], [7.845, 0.639, 20.06], [0.307, 6.089, 16.202]]}, "run_times": ["melt and quench of 2 cells with the learned potential PET-MAD, 64 runs (166 atoms): 2,007 to 5,670 s each on 4 vCPUs (AMD EPYC, Intel Xeon).", "r²SCAN relaxation, 128 runs (166 atoms): 115 to 1,144 s each on 16 vCPUs (AMD EPYC, Intel Xeon).", "HSE06 single point, 4 runs (166 atoms): 723 to 1,045 s each on 16 vCPUs (AMD EPYC, Intel Xeon)."]}